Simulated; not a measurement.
{"formula": "Ag3RuBr6Cl2", "space_group": "C2/m", "property": "Bader charges", "method": {"name": "r²SCAN+rVV10, with Bader's analysis of the density", "program": "our DFT code", "known_error": "In our tests on over 100 crystals, our DFT code's and VASP's mean charges of an element differed by 0.01 e in the median, and by about 0.3 e at most, in perchlorates, where our DFT code's match a calculation with all the electrons."}, "notes": ["A Bader charge is not an oxidation state: in a salt it's usually smaller, and in an alloy it also counts how the atoms share the space.", "Our own script averages the atoms' charges, and gives any maximum of the density on a bond between two like atoms of a non-metal or metalloid to those atoms.", "Electrons between the atoms, as in an electride, count as an atom's unless the density has a maximum there.", "The remaining notes are on the crystal's structure and ground state.", "Without a U, r²SCAN+rVV10 can turn an insulating oxide or halide with moments into a metal.", "r²SCAN+rVV10 can give a metal moments that are too large, or that the real one lacks, and can choose the wrong order."], "caution": "The crystal's structure or ground state is in some doubt; see the notes after the results.", "structure": {"cell": {"a": 14.06, "b": 7.364, "c": 6.093, "beta": 101.11}, "sites": [["Ag", "2a", 0, 0, 0], ["Ag", "4f", 0.25, 0.25, 0.5], ["Ru", "2d", 0, 0.5, 0.5], ["Br", "4i", 0.3774, 0, 0.7431], ["Br", "8j", 0.091, 0.2594, 0.739], ["Cl", "4i", 0.167, 0, 0.249]], "relaxed_in": "r²SCAN+rVV10", "starting_structure": "a calculated one from the Alexandria database"}, "values": {"mean_charges_e": {"Ag": 0.65, "Ru": 1.06, "Br": -0.34, "Cl": -0.5}, "mean_basin_volumes_Å3": {"Ag": 18.9, "Ru": 14.0, "Br": 30.6, "Cl": 27.4}}, "ground_state": {"method": "r²SCAN+rVV10", "program": "our DFT code", "energy_above_hull_meV_per_atom": 32, "magnetic_order": "antiferromagnetic"}, "notes_on_the_results": {"notes": ["The remaining notes are on the crystal's structure and ground state.", "The ground state leaves out spin–orbit coupling, which is strong on Ru, and can change or remove the moments, and with them the order and any gap."]}, "run_times": {"this_property": ["Our DFT code, r²SCAN+rVV10 single point with Bader charges (24 atoms, 192 k-points, spin-polarised): 4.2 min on 16 vCPUs (Intel Xeon)."]}}